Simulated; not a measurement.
{"formula": "C14H12O8S4", "space_group": "P-1", "property": "refractive index and optical absorption", "method": {"name": "r²SCAN+rVV10 by independent particles, moved to HSE06's gap, without excitons, local fields, phonons or spin–orbit coupling", "program": "dft", "known_error": "In our tests on three crystals of molecules or rare-gas atoms the refractive index was 6 to 9% too high, partly because their relaxed cells are denser than the measured ones."}, "notes": ["Local fields, which are strong in a molecule or a molecular ion, would lower the index most along its bonds, and can halve the birefringence, though they hardly changed a carbonate's.", "The onsets rest on HSE06's gap, which is too narrow in such crystals, and leave out excitons, which lower a real edge and so take back much of that error, or reverse it. In our two tests, that gap lay 0.3 and 0.4 eV above the measured edge of absorption.", "Coordinates of k are in the reciprocal axes of the conventional cell."], "caution": "Some of these results are doubtful; see the notes after them.", "values": {"refractive_index_at_long_wavelengths": 1.91, "electronic_permittivity": 3.63, "refractive_index_at_589_nm": 1.79, "refractive_index_at_589_nm_by_polarisation": {"at 38° from c": 1.47, "at 23° from b": 1.72, "at 39° from a": 2.12}, "birefringence_at_long_wavelengths": 0.459, "birefringence_at_589_nm": 0.657, "abbe_number": null, "onset_of_direct_absorption_at_1_per_μm_eV": 1.59, "onset_above_band_gap_eV": 0.01, "onset_of_direct_absorption_at_10_per_μm_eV": 3.72, "direct_absorption_at_589_nm_per_μm": 3.5, "efficiency_of_an_ideal_solar_cell_0.5_μm_thick_by_direct_absorption_percent": 22.9}, "structure": {"cell": {"a": 6.841, "b": 7.686, "c": 8.342, "alpha": 103.81, "beta": 98.08, "gamma": 99.48}, "sites": [["C", "2i", 0.0677, 0.2902, 0.0415], ["C", "2i", 0.11, 0.2824, 0.3464], ["C", "2i", 0.138, 0.8253, 0.0186], ["C", "2i", 0.1634, 0.7526, 0.5157], ["C", "2i", 0.1789, 0.3253, 0.1975], ["C", "2i", 0.4238, 0.905, 0.2358], ["C", "2i", 0.4215, 0.4543, 0.0245], ["H", "2i", 0.0784, 0.672, 0.3929], ["H", "2i", 0.1629, 0.8974, 0.5295], ["H", "2i", 0.3166, 0.7295, 0.5332], ["H", "2i", 0.4028, 0.0372, 0.3065], ["H", "2i", 0.4924, 0.8336, 0.3194], ["H", "2i", 0.4859, 0.0773, 0.8588], ["O", "2i", 0.0763, 0.693, 0.6459], ["O", "2i", 0.2106, 0.941, 0.956], ["O", "2i", 0.2172, 0.2364, 0.4513], ["O", "2i", 0.2274, 0.7905, 0.1575], ["S", "2i", 0.1885, 0.3562, 0.8894], ["S", "2i", 0.4331, 0.4258, 0.2284]], "relaxed_in": "r²SCAN+rVV10", "starting_structure": "a measured one from the Crystallography Open Database"}, "ground_state": {"method": "r²SCAN+rVV10", "program": "dft", "energy_above_hull_meV_per_atom": 278, "magnetic_order": "none"}, "notes_on_the_results": {"notes": ["Every transition is moved up by 0.68 eV, which makes the least direct gap 1.59 eV, as in HSE06. That is also its band gap, to within 0.02 eV.", "The transition across r²SCAN+rVV10's least direct gap, at the zone-boundary point k = (0.5, 0, 0), is weak: its Kane energy 2|p|²/m is 0.18 eV, as a mean over polarisations. The first transition at that point whose mean Kane energy is 1 eV or more lies 2.14 eV higher.", "Some polarisation reaches 1 per μm at 1.59 eV, but from 3.18 to 3.62 eV none does, and only at 3.80 eV do they all. The first polarisation lies at 41° from a and the last at 26° from b, 75° apart. In between, the strongest absorption falls back to 0.00 per μm, at 2.50 eV.", "Up to 9 eV, the mean ε₂, smoothed by 0.1 eV, has 6 peaks, of which the lowest in energy and the most prominent are 1.4 at 1.8 eV, 3.1 at 3.9 eV, 1.9 at 5.5 eV and 3.1 at 8.8 eV.", "Light of 589 nm lies above the direct gap, so the index there is the real part of a complex one, which we haven't tested and which can change fast with the wavelength. The mean index rises by 0.0921 from 656 to 486 nm, for an Abbe number of 8.6, which doesn't count, since the crystal absorbs at or near those wavelengths.", "Sunlight (AM1.5G) offers 26.2 mA/cm² above the band gap of 1.58 eV, of which a film 500 nm thick on a mirror, with no reflection at its front, absorbs 19.5. With only the radiative loss of a perfect absorber with that gap, a film's efficiency would be 22.9%.", "A weaker band lies below the main absorption, and the onset at 1 per μm may be either's.", "The remaining notes are on the crystal's structure and ground state.", "Its volume ends 5% smaller than in the measured structure from which it began. The calculation leaves out thermal and zero-point expansion.", "In our tests on crystals of molecules, so narrow a gap in r²SCAN+rVV10 was typically 25 to 40% narrower than HSE06's, which may itself be too narrow."]}, "run_times": {"this_property": ["HSE06 single point with band energies (38 atoms, 48 k-points, bands at 4 k-points): 42 s on 32 vCPUs (AMD EPYC).", "r²SCAN+rVV10 single point with independent-particle optics (38 atoms, 96 k-points, 48-point k-mesh for the optics, 167 bands, k·p interpolation between the k-points): 37 s on 16 vCPUs (AMD EPYC).", "r²SCAN+rVV10 single point with independent-particle optics (38 atoms, 96 k-points, 1 k-point for the optics, 47 empty bands): 37 s on 16 vCPUs (AMD EPYC).", "Together these used 42 vCPU-minutes."]}}